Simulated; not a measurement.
{"formula": "MgCu14Ga", "space_group": "Amm2", "property": "plasma frequency and Fermi velocity", "method": {"name": "r²SCAN", "program": "The DFT code and BoltzTraP2 26.3.1", "known_error": "In our tests on 28 metals, its plasma frequencies missed the measured ones by 13% in the median and were mostly too high, most of all in the magnets Fe and FeSn, at 1.7 and 2.6 times the measured."}, "notes": ["BoltzTraP2 interpolated the bands from 3168 irreducible k-points. The sums over the Fermi surface are at 300 K, without spin–orbit coupling. The plasma frequency is Drude's, unscreened. All electrons are taken to have one mean free path λ, which isn't calculated. Correlations that make electrons heavier are left out."], "structure": {"cell": {"a": 8.362, "b": 5.226, "c": 8.78}, "sites": [["Mg", "2a", 0, 0, 0], ["Cu", "2b", 0.5, 0, 0.1559], ["Cu", "2b", 0.5, 0, 0.655], ["Cu", "4c", 0.2493, 0, 0.3257], ["Cu", "4c", 0.2573, 0, 0.8254], ["Cu", "4d", 0, 0.2479, 0.7489], ["Cu", "4e", 0.5, 0.2478, 0.405], ["Cu", "8f", 0.2572, 0.2486, 0.578], ["Ga", "2a", 0, 0, 0.5012]], "relaxed_in": "r²SCAN", "starting_structure": "a calculated one from the Alexandria database"}, "values": {"plasma_frequency_eV": 6.58, "rms_fermi_velocity_1e5_m_per_s": 8.04, "resistivity_times_mean_free_path_1e-16_ohm_m2": 9.89, "lowest_plasma_frequency_eV": 6.57, "highest_plasma_frequency_eV": 6.6, "resistivity_times_mean_free_path_along_best_axis_1e-16_ohm_m2": 9.85, "resistivity_times_mean_free_path_along_worst_axis_1e-16_ohm_m2": 9.94}, "ground_state": {"method": "r²SCAN", "program": "dft", "energy_above_hull_meV_per_atom": 53, "magnetic_order": "none"}, "notes_on_the_results": {"notes": ["The plasma frequency is 6.60 eV along a, 6.58 along c and 6.57 along b, with a root mean square of 6.58. On their own k-mesh, these sums have 0.31 states per eV and atom at the Fermi level.", "The resistivity times λ is 9.85 × 10⁻¹⁶ Ω m² along a, 9.88 along b and 9.94 along c, with a harmonic mean of 9.89."]}, "run_times": {"this_property": ["r²SCAN single point with band energies, 16 runs (16 atoms, 256 k-points): from 48 s (bands at 320 k-points) to 3.0 min (bands at 528 k-points) on 16 vCPUs, summing to 27 min.", "BoltzTraP2, band interpolation and Boltzmann transport, 4 runs (16 atoms, 7 bands): from 9 s (78 irreducible k-points) to 31 s (1,281 irreducible k-points) on 4 vCPUs (Intel Xeon), summing to 68 s.", "BoltzTraP2, band interpolation and Boltzmann transport (16 atoms, 7 bands, 3,168 irreducible k-points): 42 s on 32 vCPUs (Intel Xeon).", "Together these used 7.5 vCPU-hours."]}}